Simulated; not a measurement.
{"formula": "BaPdZrS3", "space_group": "P2_1/m", "property": "orbital make-up of the electronic states", "method": {"name": "r²SCAN, with Löwdin's projections of the states", "program": "our DFT code", "known_error": "In our tests on 61 crystals, our DFT code and VASP agreed within 0.05 eV on a centre and 1 point on a share nine times in ten, but another choice of orbitals often changes a share by 10 to 60% of itself, and typically moves a centre by 0.1 eV, or by 0.3 for an early metal's d and 0.7 for a metal's p."}, "notes": ["Our DFT code projects the states on free atoms' orbitals, made orthogonal by Löwdin's method, and our own script averages over energy, so counts and shares are approximate.", "A shell's centre is the mean energy of the middle 80% of its filled states, over all its element's atoms, and its marks are the means around their 10% and 90% points. Its count includes its share of the bonds, so a formally empty shell has one too.", "Energies are from the Fermi level, and states are counted down to −12 eV, or −17 for Ba 5p, Zr 4d and S 3p. A shell may have gaps between its marks, so its centre is a mean and needn't be a level. Weight in a distant band can pull a mark far out, and the centre too.", "Densities of states are of both spins, and are converged to about 5%, except beside narrow peaks and in dips. Those at the Fermi level are averaged over about 0.1 eV, so beside a steep edge they take in its tail.", "The rest of the states lies in shells that aren't named, such as most elements' outer s, or in no orbital, as between the atoms. Most metals' empty p shells aren't projected on, so their neighbours' counts and shares take in part of that weight.", "The empty d shell of Ba is projected on for the shares, and not for the counts.", "The d shell of Ba is wide enough to take in part of the neighbours' states, so its weight at the Fermi level can be too high.", "These states are calculated without spin–orbit coupling, which would split Ba 5p."], "caution": "The crystal's structure or ground state is in some doubt; see the notes after the results.", "structure": {"cell": {"a": 7.917, "b": 3.886, "c": 9.248, "beta": 109.28}, "sites": [["Ba", "2e", 0.2393, 0.25, 0.2761], ["Pd", "2e", 0.0833, 0.25, 0.6148], ["Zr", "2e", 0.7003, 0.25, 0.1702], ["S", "2e", 0.1004, 0.25, 0.8752], ["S", "2e", 0.5438, 0.25, 0.8654], ["S", "2e", 0.7356, 0.25, 0.4491]], "relaxed_in": "r²SCAN", "starting_structure": "a calculated one from the Alexandria database"}, "values": {"filled_shells": {"Ba 5p": {"electrons_per_atom": 6.0, "centre_eV": -13.5, "lower_mark_eV": -14.5, "upper_mark_eV": -12.6}, "Pd 4d": {"electrons_per_atom": 9.2, "centre_eV": -2.57, "lower_mark_eV": -4.7, "upper_mark_eV": -0.8}, "Zr 4d": {"electrons_per_atom": 2.7, "centre_eV": null, "lower_mark_eV": null, "upper_mark_eV": -1.3}, "S 3p": {"electrons_per_atom": 4.9, "centre_eV": -3.71, "lower_mark_eV": -5.3, "upper_mark_eV": -1.4}}, "states_at_the_fermi_level_per_eV_per_atom": 0.037, "mean_states_per_eV_per_atom_in_ranges_from_the_fermi_level": {"−1.5 to 0 eV": 0.44, "−0.3 to 0 eV": 0.14, "0 to 0.3 eV": 0.026, "0 to 1.5 eV": 0.17}, "shares_at_the_fermi_level_percent": {"S 3p": 43, "Pd 4d": 38, "Zr 4d": 10, "Ba 5d": 6, "the rest": 2}, "states_at_the_fermi_level_per_eV_per_atom_of_its_element": {"Ba 5d": 0.013, "Pd 4d": 0.083, "Zr 4d": 0.023, "S 3p": 0.032}}, "ground_state": {"method": "r²SCAN", "program": "our DFT code", "energy_above_hull_meV_per_atom": 36, "magnetic_order": "none"}, "notes_on_the_results": {"notes": ["Part of Zr 4d lies far down, among the s bands, which pull its lower mark down to −9.9 eV, and can pull its centre too, which comes out at −3.88 eV, so neither is given as a value.", "Within 1.5 eV of the Fermi level the density of states, per eV and atom and averaged over about 0.1 eV, is highest (0.99) at −0.80 eV. It stays above half of that from −1.13 to −0.58 eV. Within 1.5 eV of the Fermi level it is lowest (0.023) at +0.10 eV.", "The remaining notes are on the crystal's structure and ground state.", "The ground state's bands, in r²SCAN, touch or overlap only slightly, and that functional can close a real gap."]}, "run_times": {"this_property": ["Our DFT code, r²SCAN single point with density of states, 2 runs (12 atoms, 180 k-points, 1,224-point k-mesh for the density of states): 47 to 50 s each on 16 vCPUs (AMD EPYC).", "Of these, the runs added for the analysis of the shells (methods run: r²SCAN) used 13 vCPU-minutes.", "Of these, the runs added for the analysis of the Fermi level (methods run: r²SCAN) used 13 vCPU-minutes.", "A calculation may also rest on runs that weren't added for it."]}}